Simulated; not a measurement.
{"material": "amorphous SiO₂/largely crystalline HfO₂ with an oxide layer of Ca, at 3.6×10¹⁴ cations/cm²", "family": "thinner and thicker dipole layers between amorphous silica and largely crystalline hafnia", "design": {"dopant": "Ca", "codopant": null, "share": 50, "cations": 4}, "added_cations_1e14_per_cm2": {"Ca": 3.63}, "method": "Learned potentials made this structure. NEP89 quenched the two films, and PET-MAD relaxed them, and then, with every mass set to 25 u, melted the middle of the stack at 5000 K, held it at 3200 K for 4.5 ps, cooled it to 1400 K in 9 ps and then to 100 K, and relaxed it. r²SCAN at 500 eV (PAW, Γ point, dipole correction) then relaxed it for up to 12 steps, towards 0.12 eV/Å. Atoms tagged 0 stayed where the potentials put them, and those tagged 2 moved as one body. The undoped stacks' and crystalline oxides' values were calculated beforehand in the DFT code, with the same PAW files. A threshold shift is the vacuum step of a blank, which is the same stack with a layer of HfO₂, less this stack's. The blank's layer has as many cations as this one. What HSE06 adds to the blank is taken from a blank with eight. No cell was tested for whether bonds still join the silica to the hafnia.", "check_against_measurements": "At this dose the method failed its check. With La, Al and Y, mean shifts from the blank were 0.165 V off, where predicting no shift gives 0.166, though the three came out in the measured order. From the stack with no layer, which wasn't the check's zero, they were 0.05 V off. The measured values were interpolated or scaled from other doses, and the other elements and quantities are unchecked at this one. No measured shift was compared for Ca.", "limits": "There is no silicon channel, gate metal or fixed charge, and the layer was put at the interface by hand. The potentials have no explicit long-range electrostatics. PET-MAD's energies favour large dipoles more than r²SCAN's do, so it probably exaggerates differences between layers. The slab's free faces can set its gap. The melt's height is fixed by an assumed volume for each oxide, which the added thickness mostly repeats.", "note": "This is one small glass. Its step scatters from glass to glass by 0.6 to 1.2 V, depending on the layer, so only the mean of many is a prediction. A state's shares are as the DFT code divides it among the atoms, and another division would give other shares.", "zero_of_the_shifts": "The blank only adds HfO₂ to HfO₂, which should shift nothing, yet its vacuum step lies 0.21 ± 0.05 V from that of the stack with no layer, for an unknown cause. So the zero of these shifts is unsure by about that much, and those from the blank were mostly more negative than the measured ones.", "threshold_shift_of_all_cells_V": {"mean": -0.455, "standard_error": 0.08, "cells": 128, "mean_from_the_stack_with_no_layer": -0.241}, "r2SCAN": {"vacuum_step_hafnia_less_silica_eV": -1.393, "slab_gap_eV": 3.694, "highest_filled_state_shares": {"Si": 0.01, "O": 0.94, "Hf": 0.05, "Ca": 0.01}, "lowest_empty_state_shares": {"Si": 0.0, "O": 0.42, "Hf": 0.58, "Ca": 0.0}, "threshold_shift_V": -0.823, "largest_force_left_eV_per_angstrom": 0.084, "dopants": {"Ca": {"effective_coordination_number": 4.77, "oxygen_bond_angstrom": 2.359, "share_of_its_oxygens_on_Si": 0.5, "share_of_its_oxygens_on_Hf": 0.62}}, "Si_O_Si_bridges": 40, "oxygens_on_one_Si": 15, "O_O_bonds": 0}, "structure_from_the_learned_potentials": {"cell_angstrom": [10.5, 10.5, 28.0], "elements": "Si O Si Si Si O O Si O O Si O O O O O Si O Si O O O O Si O Si Si O O O O Si O O O Si Si Si O O O Si Si Si Si O Si O O O O O O Si O O Si O O O O O O O O O Si O O Si O O Hf Hf O O O O Hf O Hf O O O O O O O Hf O O O O Hf Hf O O O Hf Hf O O Hf Hf O O O Hf O O O O O O O Hf Hf O Hf O O O O O O O O Hf O Hf O Hf Hf O O Hf O Hf O Hf O Hf Hf O O O Ca Ca O O Ca Ca", "tags": "00010100000110000111010101100011010000111011011010101100001101001110101121222121112211121121222212212221221122112221221111221112121121122122111111111111", "positions_angstrom": [[4.517, 4.554, 6.384], [3.075, 4.313, 7.078], [4.161, 9.939, 6.401], [5.478, 9.16, 15.642], [8.043, 7.101, 6.467], [4.113, 0.581, 10.448], [4.951, 3.144, 5.728], [3.866, 0.668, 8.882], [1.1, 3.578, 8.744], [8.564, 9.489, 8.833], [5.426, 1.963, 6.745], [8.865, 10.389, 11.257], [7.869, 2.295, 11.943], [9.339, 2.092, 8.472], [1.422, 2.11, 6.637], [8.844, 5.83, 5.87], [1.598, 0.598, 7.218], [6.414, 9.975, 10.577], [5.126, 10.348, 11.47], [6.508, 5.545, 12.548], [9.036, 8.365, 6.529], [5.029, 3.839, 11.482], [6.899, 2.22, 7.31], [10.109, 4.519, 14.606], [2.257, 0.732, 8.696], [5.384, 5.417, 11.364], [7.948, 9.384, 10.347], [7.51, 6.721, 7.964], [4.508, 1.939, 8.099], [8.569, 0.456, 6.576], [1.934, 8.071, 11.313], [0.962, 7.177, 12.311], [5.689, 4.797, 7.491], [6.63, 2.923, 14.707], [2.621, 10.382, 6.182], [6.006, 6.187, 8.263], [9.541, 4.578, 6.586], [8.461, 1.982, 7.091], [2.349, 7.18, 13.419], [5.866, 5.884, 9.863], [10.03, 7.485, 12.848], [9.264, 9.726, 7.365], [0.97, 2.102, 13.566], [2.33, 6.209, 14.905], [1.624, 3.633, 7.191], [1.45, 3.284, 12.51], [8.773, 1.005, 12.394], [5.227, 0.574, 5.93], [4.144, 6.43, 11.724], [0.638, 4.596, 6.327], [3.663, 5.344, 14.859], [5.017, 7.252, 7.542], [10.302, 1.378, 12.734], [3.357, 7.778, 12.064], [9.304, 4.631, 8.22], [4.519, 5.859, 5.393], [5.155, 7.275, 5.916], [0.322, 10.137, 7.41], [9.018, 10.465, 16.228], [5.408, 0.94, 12.632], [6.736, 7.377, 5.532], [0.898, 5.487, 14.631], [4.384, 8.617, 5.495], [4.37, 9.854, 8.041], [0.924, 5.719, 11.531], [9.898, 3.755, 10.671], [0.344, 4.261, 11.897], [8.979, 3.137, 6.069], [4.346, 9.024, 12.093], [10.008, 3.449, 9.104], [8.1, 0.471, 13.78], [9.665, 4.506, 13.021], [3.714, 2.905, 21.087], [2.277, 0.698, 18.613], [8.957, 1.494, 20.601], [3.716, 1.533, 22.561], [1.966, 4.023, 20.784], [0.754, 9.305, 14.693], [0.215, 2.908, 21.082], [4.022, 9.422, 14.989], [5.8, 0.904, 18.476], [2.15, 1.245, 14.127], [5.462, 1.494, 20.601], [3.711, 6.793, 22.532], [0.335, 3.125, 18.959], [7.481, 10.481, 18.677], [3.75, 7.962, 19.005], [1.969, 9.28, 20.773], [5.332, 6.824, 18.315], [6.122, 2.597, 17.468], [7.214, 4.353, 22.605], [7.193, 7.562, 18.946], [3.71, 4.351, 22.607], [0.217, 8.163, 21.053], [5.462, 5.501, 22.17], [8.962, 4.02, 20.79], [0.146, 2.94, 14.818], [3.72, 9.589, 22.591], [8.967, 0.238, 22.178], [1.916, 4.457, 18.648], [5.462, 4.021, 20.795], [0.216, 4.353, 22.6], [7.217, 8.159, 21.057], [2.214, 10.137, 15.471], [0.213, 6.793, 22.525], [5.46, 6.748, 20.579], [3.335, 2.77, 18.906], [9.104, 6.635, 18.458], [5.471, 9.278, 20.776], [1.966, 6.753, 20.574], [0.124, 0.662, 18.343], [5.88, 5.384, 16.763], [7.211, 1.535, 22.562], [0.218, 9.59, 22.591], [0.216, 1.534, 22.552], [7.422, 4.09, 16.74], [3.718, 8.16, 21.054], [7.211, 6.793, 22.533], [6.157, 2.744, 12.739], [4.1, 0.049, 18.526], [1.624, 3.843, 16.829], [6.004, 0.104, 16.325], [8.958, 6.749, 20.575], [7.221, 9.59, 22.596], [8.193, 4.89, 18.288], [3.506, 5.602, 18.174], [2.002, 1.362, 16.738], [1.966, 5.501, 22.163], [0.087, 8.305, 18.991], [7.211, 2.907, 21.088], [8.713, 2.471, 16.648], [0.217, 2.355, 17.102], [8.964, 5.501, 22.166], [0.576, 5.949, 18.32], [9.04, 7.944, 16.985], [5.469, 0.239, 22.18], [1.97, 1.496, 20.599], [7.572, 1.149, 15.572], [8.966, 9.278, 20.774], [1.969, 0.239, 22.177], [1.973, 9.454, 17.471], [9.22, 9.741, 18.07], [1.975, 7.561, 18.104], [2.192, 7.169, 16.163], [5.262, 8.025, 16.789], [8.852, 4.956, 15.477], [9.142, 8.703, 14.714], [5.733, 6.391, 14.672], [6.578, 8.516, 14.653], [7.949, 7.892, 10.794], [4.047, 3.793, 16.623], [8.502, 6.14, 11.649]]}, "structure_after_r2SCAN": {"cell_angstrom": [10.5, 10.5, 28.0], "elements": "Si O Si Si Si O O Si O O Si O O O O O Si O Si O O O O Si O Si Si O O O O Si O O O Si Si Si O O O Si Si Si Si O Si O O O O O O Si O O Si O O O O O O O O O Si O O Si O O Hf Hf O O O O Hf O Hf O O O O O O O Hf O O O O Hf Hf O O O Hf Hf O O Hf Hf O O O Hf O O O O O O O Hf Hf O Hf O O O O O O O O Hf O Hf O Hf Hf O O Hf O Hf O Hf O Hf Hf O O O Ca Ca O O Ca Ca", "tags": "00010100000110000111010101100011010000111011011010101100001101001110101121222121112211121121222212212221221122112221221111221112121121122122111111111111", "positions_angstrom": [[4.517, 4.554, 6.384], [3.075, 4.313, 7.078], [4.161, 9.939, 6.401], [5.749, 9.084, 15.518], [8.043, 7.101, 6.467], [4.143, 0.639, 10.445], [4.951, 3.144, 5.728], [3.866, 0.668, 8.882], [1.1, 3.578, 8.744], [8.564, 9.489, 8.833], [5.426, 1.963, 6.745], [8.972, 10.368, 11.24], [8.098, 2.343, 11.851], [9.339, 2.092, 8.472], [1.422, 2.11, 6.637], [8.844, 5.83, 5.87], [1.598, 0.598, 7.218], [6.501, 10.152, 10.491], [5.249, 10.511, 11.442], [6.853, 5.368, 12.444], [9.036, 8.365, 6.529], [5.126, 3.881, 11.493], [6.899, 2.22, 7.31], [10.485, 4.508, 14.51], [2.257, 0.732, 8.696], [5.597, 5.415, 11.374], [7.972, 9.43, 10.355], [7.51, 6.721, 7.964], [4.508, 1.939, 8.099], [8.569, 0.456, 6.576], [2.291, 8.05, 11.216], [1.275, 7.184, 12.189], [5.689, 4.797, 7.491], [6.838, 3.02, 14.667], [2.621, 10.382, 6.182], [6.006, 6.187, 8.263], [9.541, 4.578, 6.586], [8.461, 1.982, 7.091], [2.606, 7.238, 13.367], [5.916, 5.892, 9.848], [10.333, 7.544, 12.67], [9.264, 9.726, 7.365], [1.244, 2.059, 13.367], [2.678, 6.203, 14.797], [1.624, 3.633, 7.191], [1.671, 3.244, 12.292], [8.959, 1.039, 12.327], [5.227, 0.574, 5.93], [4.56, 6.553, 11.921], [0.638, 4.596, 6.327], [4.022, 5.358, 14.72], [5.017, 7.252, 7.542], [10.518, 1.357, 12.602], [3.663, 7.865, 12.086], [9.304, 4.631, 8.22], [4.519, 5.859, 5.393], [5.155, 7.275, 5.916], [0.322, 10.137, 7.41], [9.014, 10.307, 16.186], [5.594, 1.109, 12.57], [6.736, 7.377, 5.532], [1.271, 5.466, 14.488], [4.384, 8.617, 5.495], [4.37, 9.854, 8.041], [1.217, 5.72, 11.424], [9.974, 3.86, 10.647], [0.569, 4.286, 11.785], [8.979, 3.137, 6.069], [4.566, 9.164, 12.096], [10.008, 3.449, 9.104], [8.305, 0.575, 13.737], [9.956, 4.568, 12.962], [4.139, 2.807, 20.957], [2.626, 0.677, 18.48], [9.382, 1.396, 20.472], [4.141, 1.434, 22.432], [2.391, 3.924, 20.655], [0.96, 9.38, 14.73], [0.64, 2.81, 20.953], [4.286, 9.266, 14.849], [6.112, 0.782, 18.377], [2.422, 1.177, 13.905], [5.887, 1.396, 20.471], [4.136, 6.694, 22.403], [0.82, 2.961, 18.814], [7.769, 10.362, 18.66], [4.164, 7.854, 18.871], [2.394, 9.181, 20.643], [5.741, 6.732, 18.188], [6.613, 2.434, 17.321], [7.639, 4.255, 22.476], [7.624, 7.493, 18.812], [4.136, 4.252, 22.478], [0.642, 8.064, 20.924], [5.887, 5.402, 22.041], [9.388, 3.922, 20.661], [0.528, 2.929, 14.656], [4.145, 9.49, 22.462], [9.392, 0.14, 22.049], [2.352, 4.389, 18.512], [5.887, 3.922, 20.666], [0.641, 4.255, 22.47], [7.642, 8.061, 20.928], [2.528, 10.133, 15.34], [0.638, 6.694, 22.395], [5.885, 6.649, 20.449], [3.767, 2.682, 18.754], [9.525, 6.531, 18.328], [5.896, 9.179, 20.646], [2.391, 6.654, 20.445], [0.438, 0.555, 18.035], [6.278, 5.301, 16.658], [7.636, 1.436, 22.433], [0.643, 9.492, 22.462], [0.641, 1.436, 22.423], [7.826, 4.024, 16.635], [4.143, 8.062, 20.925], [7.636, 6.695, 22.404], [6.427, 2.89, 12.694], [4.403, -0.038, 18.63], [2.018, 3.823, 16.683], [6.156, 0.035, 16.249], [9.383, 6.651, 20.446], [7.646, 9.491, 22.467], [8.586, 4.79, 18.205], [3.957, 5.485, 18.051], [2.42, 1.345, 16.576], [2.391, 5.402, 22.034], [0.489, 8.25, 18.859], [7.636, 2.808, 20.958], [9.117, 2.402, 16.421], [0.61, 2.317, 16.922], [9.389, 5.402, 22.036], [0.988, 5.867, 18.236], [9.453, 7.841, 16.862], [5.894, 0.14, 22.05], [2.395, 1.398, 20.47], [7.756, 1.14, 15.547], [9.391, 9.179, 20.644], [2.394, 0.14, 22.048], [2.418, 9.423, 17.348], [9.507, 9.638, 17.971], [2.362, 7.542, 18.0], [2.527, 7.116, 16.079], [5.616, 7.903, 16.632], [9.277, 4.935, 15.448], [9.384, 8.692, 14.618], [6.093, 6.348, 14.58], [6.878, 8.503, 14.522], [7.872, 7.953, 10.865], [4.447, 3.735, 16.422], [8.768, 6.229, 11.521]]}, "run_times": ["melt and quench of 2 cells with the learned potential PET-MAD, 64 runs (152 atoms): 1,801 to 5,402 s each on 4 vCPUs (AMD EPYC, Intel Xeon).", "r²SCAN relaxation, 128 runs (152 atoms): 85 to 883 s each on 16 vCPUs (AMD EPYC, Intel Xeon).", "HSE06 single point, 4 runs (152 atoms): 352 to 643 s each on 16 vCPUs (AMD EPYC, Intel Xeon)."]}